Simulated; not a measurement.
{"formula": "Sr2GaSiP", "space_group": "P2_1/m", "property": "point defect", "of": {"defect": "Si vacancy"}, "method": {"name": "DD-RSH-CAM supercell at one k-point, with the atoms held where r²SCAN+rVV10 left them after a search in PBEsol, and corrected for its size", "program": "VASP 6.6.1, with our DFT code for the band gap and the permittivities, and pydefect 0.10.1 for the correction", "known_error": "Seven anion vacancies' levels were 0.2 eV from measured ones on average."}, "notes": ["Charges from +4 to +2 were calculated, in a supercell of 50 atoms whose images lie 10.9 Å apart. There, at one mean-value k-point, away from Γ, VASP relaxed seven defect structures with PBEsol, and then, with r²SCAN+rVV10, the best at each charge that the defect held. A relaxation stops, often at its first step in the second functional, once it is predicted to gain under 4 meV more in the first or 8 meV in the second, and that gain is counted. One that runs out of steps may have up to 50 meV left. The size correction (after Kumagai and Oba) uses a static permittivity of 17 to 26 by axis.", "A shallow level's depth isn't the hybrid's own, since the model takes its mass and permittivity from the study in r²SCAN."], "caution": "Some of these results are doubtful; see the notes after them.", "structure": {"cell": {"a": 7.446, "b": 4.199, "c": 9.317, "beta": 107.5}, "sites": [["Sr", "2e", 0.1842, 0.25, 0.4029], ["Sr", "2e", 0.231, 0.25, 0.964], ["Ga", "2e", 0.5024, 0.25, 0.7344], ["Si", "2e", 0.68, 0.25, 0.3004], ["P", "2e", 0.823, 0.25, 0.8232]], "relaxed_in": "r²SCAN+rVV10", "starting_structure": "a calculated one from the Alexandria database"}, "values": {"host_band_gap_eV": 0.42, "stable_charges": [2, 1, 0], "further_charges_may_be_stable": true, "transition_levels": [{"charges": "+2/+1", "above_valence_band_eV": 0.37, "below_conduction_band_eV": 0.05, "kind": "shallow donor"}, {"charges": "+1/0", "above_valence_band_eV": 0.41, "below_conduction_band_eV": 0.01, "kind": "shallow donor"}]}, "ground_state": {"method": "r²SCAN+rVV10", "program": "our DFT code", "energy_above_hull_meV_per_atom": 102, "magnetic_order": "none"}, "notes_on_the_results": {"notes": ["VASP then ran DD-RSH-CAM on two of the defect's structures and on the perfect cell, with the atoms held. Those are the states that were stable in r²SCAN or might become so, and the hybrid hasn't tested any other charge. The valence-band top is the perfect cell's highest level, moved by r²SCAN's step from its k-point to the true top, and the gap of 0.4 eV is DD-RSH-CAM's by our DFT code. DD-RSH-CAM's share of exact exchange falls from 100% at short range to 8% at long range, which is the inverse of the crystal's electronic permittivity, and is half way between at 0.4 Å.", "As the Fermi level rises through the gap, the defect's charge goes from +2 to +1, then 0. (+2/+1) is shallow: no supercell had that charge, and a hydrogen-like model with a calculated band mass of 0.42 free-electron masses binds it by roughly 0.053 eV. (+1/0) is shallow: no supercell had that charge, and a hydrogen-like model with a calculated band mass of 0.42 free-electron masses binds it by roughly 0.013 eV. No negative state was found to be stable in the gap.", "Counting from the valence-band top, the study from r²SCAN+rVV10's energies, in HSE06's gap of 0.4 eV, has (+2/+1) shallow, about 0.053 eV from the conduction-band bottom by a hydrogen-like model; (+1/0) shallow, about 0.013 eV from the conduction-band bottom by a hydrogen-like model.", "At a charge of +2, its 2 nearest Ga (at first 2.47 Å away) move about 0.2 Å outwards.", "No run was made at a charge of +1 and 0, so a deeper state there isn't ruled out. No run was made at a negative charge, since the search stops where PBEsol shows no level of the defect's own for more electrons, so such a state isn't ruled out.", "The study in r²SCAN has these doubts, which the hybrid hasn't tested. With the Fermi level at the valence-band top, P on Si's site and a distant vacancy of P together cost 1.0 eV less, so there this vacancy may turn into such a pair.", "The remaining notes are on the crystal's structure and ground state.", "In r²SCAN+rVV10, a gap as narrow as this crystal's is often half the real one, or less."]}, "run_times": {"this_property": ["Our DFT code, r²SCAN DFPT permittivity and Born charges with their ground state (10 atoms, 144 k-points, further k-points of its own for the field's response): 2.9 min on 16 vCPUs (Intel Xeon).", "Our DFT code, RPA@r²SCAN dielectric matrix at one q-point with its ground state (10 atoms, 2 k-points, 1,159 empty bands, 150 eV screening cutoff): 27 s on 16 vCPUs (Intel Xeon).", "Our DFT code, DD-RSH-CAM single point (10 atoms, 70 k-points): 4.1 min on 16 vCPUs (Intel Xeon).", "Our DFT code, DD-RSH-CAM's screened stand-in single point with band energies, 4 runs (10 atoms, 70 k-points): from 3.9 min (bands at 3 k-points) to 11 min (bands at 14 k-points) on 16 vCPUs (Intel Xeon), summing to 26 min.", "Our DFT code, r²SCAN single point, 2 runs (10 atoms): 6 s (36 k-points) and 14 s (144 k-points) on 4 vCPUs (AMD EPYC).", "Our DFT code, r²SCAN single point with band energies (10 atoms, 90 k-points, bands at 157 k-points): 9 s on 16 vCPUs (AMD EPYC).", "Our DFT code, r²SCAN single point with band energies, 2 runs (10 atoms): 15 s (90 k-points, bands at 35 k-points) and 36 s (72 k-points, bands at 4 k-points) on 4 vCPUs.", "Our DFT code, HSE06 single point with band energies, 4 runs (10 atoms, 70 k-points): from 1.9 min (bands at 4 k-points) to 9.0 min (bands at 8 k-points) on 16 vCPUs, summing to 18 min.", "Our DFT code, r²SCAN DFPT Γ-point phonons, permittivity and Born charges with their ground state (10 atoms, 144 k-points, further k-points of its own for the field's response): 3.4 min on 16 vCPUs (AMD EPYC).", "pydefect, finite-size charge corrections, 12 runs: 2 to 3 s each on 4 vCPUs (AMD EPYC), summing to 33 s.", "Its runs, timed or not, include those on the perfect crystal, and the semilocal search for the defect's structures."]}}